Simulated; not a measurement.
{"formula": "CaB2C2", "space_group": "I4/mcm", "property": "point defect", "of": {"defect": "La on Ca's site"}, "method": {"name": "r²SCAN supercell at one k-point, searched from several starting structures in PBEsol, corrected for its size, and set against HSE06's band edges", "program": "VASP 6.6.1, with our DFT code for the band edges and the permittivity, and pydefect 0.10.1 for the correction", "known_error": "Twenty donors' levels were 0.15 eV from measured ones on average, but the seven deeper than 0.1 eV were 0.4 off and the worst 1.4; formation energies were 0.5 eV off for Schottky and Frenkel pairs, nearly all in halides, and a like calculation of neutral oxygen vacancies was 0.8 eV off."}, "notes": ["Charges from +1 to −1 were calculated, in a supercell of 80 atoms whose images lie 10.6 Å apart. There, at one mean-value k-point, away from Γ, VASP relaxed eight defect structures with PBEsol, and then, with r²SCAN, the best at each charge that the defect held. A relaxation stops, often at its first step in the second functional, once it is predicted to gain under 4 meV more in the first or 8 meV in the second, and that gain is counted. One that runs out of steps may have up to 50 meV left. The size correction (after Kumagai and Oba) uses a static permittivity of 16 to 20 by axis.", "Only the nearest neighbours are listed, so longer bonds may be left out."], "caution": "Some of these results are doubtful; see the notes after them.", "structure": {"cell": {"a": 5.346, "c": 7.391}, "sites": [["Ca", "4a", 0, 0, 0.25], ["B", "8h", 0.1385, 0.6385, 0], ["C", "8h", 0.3404, 0.8404, 0]], "relaxed_in": "r²SCAN", "starting_structure": "a calculated one from the Materials Project"}, "values": {"host_band_gap_eV": 1.0, "stable_charges": [1, 0], "transition_levels": [{"charges": "+1/0", "above_valence_band_eV": 0.97, "below_conduction_band_eV": 0.03, "kind": "shallow donor"}], "formation_energy_with_fermi_level_at_valence_band_top_eV": {"+1": -0.83, "0": 0.14}, "formation_energy_with_fermi_level_in_mid_gap_eV": -0.33, "growth_for_these_energies": {"favours_the_defect": "most", "chemical_potentials_from_elements_at_0_K_eV": {"La": -0.59, "Ca": -0.13}, "in_equilibrium_with": ["solid LaB₂C₂ from the Materials Project"]}}, "ground_state": {"method": "r²SCAN", "program": "our DFT code", "energy_above_hull_meV_per_atom": 0, "magnetic_order": "none"}, "notes_on_the_results": {"notes": ["Aligned by the mean electrostatic potential, HSE06's valence-band top lies 0.26 eV below r²SCAN's, and its conduction-band bottom 0.05 eV above r²SCAN's, whose gap is 0.68 eV with the supercell's settings. Unless it is said below, a deep level stays put while those edges move, so its depth changes by that edge's shift.", "The level (+1/0) is shallow: no deeper state of its electron was found by a search that began in PBEsol, and a hydrogen-like model with a calculated band mass of 0.64 free-electron masses binds it by roughly 0.025 eV.", "At a charge of +1, it has 8 C at 2.72 to 2.77 Å and 8 B at 2.79 to 2.84 Å, where Ca had 8 C at 2.73 Å and 8 B at 2.77 Å.", "Where La has a partly filled d or f shell, its levels are less sure, since r²SCAN misplaces such a shell. At a charge of −1 the extra electrons spread widely from each of the search's usual starting structures that settled in PBEsol, whose conduction band lies too low. So four distorted starting structures were relaxed again at a k-point where that band lies 0.34 eV higher. None gave a settled structure with those electrons localised in the gap. A DX centre isn't ruled out.", "With the Fermi level less than 0.83 eV above the valence-band top its energy is below zero, so it would form until it had pushed the Fermi level back.", "The remaining notes are on the crystal's structure and ground state.", "At its size, the gap in r²SCAN is typically 20 to 40% too narrow, by our tests, and can be under half the real one."]}, "run_times": {"this_property": ["Our DFT code, r²SCAN single point (10 atoms, 5×5×5 k-mesh): 6 s on 4 vCPUs (AMD EPYC).", "Our DFT code, HSE06 single point with band energies (10 atoms, 5×5×5 k-mesh, bands at 6 k-points): 40 s on 16 vCPUs (AMD EPYC).", "Our DFT code, r²SCAN single point with band energies (10 atoms, 6×6×6 k-mesh, bands at 4 k-points): 8 s on 4 vCPUs (AMD EPYC).", "Our DFT code, r²SCAN DFPT Γ-point phonons, permittivity and Born charges with their ground state (10 atoms, 192 k-points, 9×9×9 k-mesh for the density and further k-points of its own for the field's response): 22 s on 16 vCPUs (AMD EPYC).", "pydefect, finite-size charge corrections, 7 runs: 2 s each on 4 vCPUs (AMD EPYC), summing to 14 s.", "Its runs, timed or not, include those on the perfect crystal, and any on an element, but not those behind its hull of competing phases."]}}